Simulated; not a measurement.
{"formula": "La5Ti2O12", "space_group": "C2/m", "property": "surface energy and work function", "of": {"face": "(0 0 1)", "terminations": ["LaO2, with 2 O at 0.66 Å beneath it as cut", "La, with 2 O at 0.50 Å beneath it as cut"]}, "method": {"name": "r²SCAN on a slab", "program": "dft", "known_error": "In our r²SCAN tests on four faces of Fe and Ni, work functions were 0.25 to 1.0 eV too low, and Fe's mean surface energy matched measurement; other magnets' are untested."}, "notes": ["The slab was started in the crystal's magnetic order, and no other was tried at the face.", "The surface stress is rough: in our test on one face of a metal, it went from 0.8 to 1.9 N/m with the mesh and the thickness.", "The cut breaks 15.4 La–O (2.45 to 2.56 Å) bonds per nm², for the two new faces together.", "The slab's two sides differ, so its energy and stress are their means, and any pair of numbers is in the order of the terminations.", "The slab is bare and stoichiometric. A learned potential (PET-OMat) chose its cut and starting positions, from which r²SCAN relaxed it, with its middle held. A reconstruction may have been missed, and no other thickness was tried.", "The remaining notes are on the crystal's structure and ground state.", "r²SCAN can give a metal moments that are too large, or that the real one lacks, and can choose the wrong order."], "caution": "The crystal's structure or ground state is in some doubt; see the notes after the results.", "values": {"mean_surface_energy_J_per_m2": 0.97, "work_function_eV": [5.5, 3.31], "mean_tensile_surface_stress_averaged_over_directions_N_per_m": 0.4, "outer_atoms_move_out_from_slab_middle_A": [{"O": 0.04, "La": -0.18}, {"La": -0.12}]}, "structure": {"cell": {"a": 12.854, "b": 6.072, "c": 7.732, "beta": 107.27}, "sites": [["La", "2a", 0, 0, 0], ["La", "4i", 0.3054, 0, 0.6607], ["La", "4i", 0.3105, 0, 0.1463], ["Ti", "4h", 0, 0.2366, 0.5], ["O", "4i", 0.0016, 0, 0.6699], ["O", "4i", 0.4983, 0, 0.6699], ["O", "8j", 0.1554, 0.2481, 0.0789], ["O", "8j", 0.1567, 0.2635, 0.5775]], "relaxed_in": "r²SCAN", "starting_structure": "a calculated one from the Alexandria database", "slab": {"atoms": 38, "thickness_A": 14.8, "surface_cell": {"a": 6.07, "b": 7.11, "gamma": 115.3}}}, "ground_state": {"method": "r²SCAN", "program": "dft", "energy_above_hull_meV_per_atom": 72, "magnetic_order": "ferromagnetic", "kind_of_order_is_decided_in_this_method": false}, "notes_on_the_results": {"notes": ["Another cut of this face gives 0.85 J/m².", "The remaining notes are on the crystal's structure and ground state.", "The magnetic order is undecided, since the lowest states are too close to rank with confidence.", "The crystal's carriers and moments are those of holes in its anions' p bands. A functional without exact exchange spreads such holes too far, and so can a hybrid on the same symmetric structure. A real crystal would probably trap them, on single anions or in bonds between two, and not be a magnetic metal."]}, "run_times": {"this_property": ["The learned potential PET-OMat, first guess at the structure, which DFT may not use (19 atoms): 8 s on 4 vCPUs (AMD EPYC).", "The learned potential PET-OMat, screening and relaxations of candidate slabs, 3 runs (at most 96 atoms): from 2.8 min (1 face) to 7.6 min (14 faces) on 16 vCPUs (AMD EPYC), summing to 14 min.", "r²SCAN relaxation in a fixed cell, 6 runs (spin-polarised, cell with vacuum): from 94 s (38 atoms, 36 k-points, 6 steps) to 10 min (76 atoms, 18 k-points, 9 steps) on 16 vCPUs (AMD EPYC), summing to 35 min.", "r²SCAN single point, 9 runs: from 64 s (19 atoms, 9×9×9 k-mesh, spin-polarised) to 8.0 min (76 atoms, 35 k-points, spin-polarised, cell with vacuum) on 16 vCPUs (AMD EPYC), summing to 31 min.", "r²SCAN single point (19 atoms, 800 k-points, spin-polarised): 7 s on one H100 GPU.", "r²SCAN single point with band energies, 2 runs (76 atoms, cell with vacuum): 2.1 min (45 k-points, bands at 14 k-points) and 8.7 min (35 k-points, bands at 17 k-points, spin-polarised) on 16 vCPUs (AMD EPYC).", "Together these used 24 vCPU-hours and 7 s of an H100.", "These runs were for 5 cuts of its faces together."]}}